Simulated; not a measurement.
{"formula": "Hf2Pd3Cu3", "space_group": "R32", "property": "optical response and colour of a metal", "method": {"name": "r²SCAN", "program": "dft", "known_error": "In our tests on 21 metals, its reflectance near 633 nm missed the measured one by 4 percentage points in the median, but by 19 to 28 in copper, TiN and AuAl₂, and in an earlier test by 38 in VN."}, "notes": ["The spectrum is that of independent particles, without local fields or spin–orbit coupling. The free electrons' damping isn't calculated, but taken as 0.1 eV. The transitions between bands are smeared by 0.1 eV, and their lifetimes, which would smooth peaks and dips, are left out.", "A reflectance is a flat surface's at normal incidence, and the colour is that of its mirror reflection in daylight. They and ε are means over polarisations. The film is free-standing and has that mean ε, and the sunlight is AM1.5G. The sphere is far smaller than the wavelength, and a value for a range is a mean over photon energy.", "r²SCAN puts the filled d bands of Cu too high, so any transitions from them begin too low, in a true metal by some tenths of an eV.", "The lowest plasmon is taken as the first energy at which ε₁ rises through zero with an ε₂ under 2, or under 5 if that zero is sharp. The strongest peak of energy loss can lie far higher. Over 8 eV ε₁ often grazes zero, so the plasmon can be many eV wide, and another zero could have counted. Its energy hasn't been tested against measurement."], "structure": {"cell": {"a": 7.183, "c": 8.1}, "sites": [["Hf", "6c", 0, 0, 0.2667], ["Pd", "9d", 0.7458, 0, 0], ["Cu", "9e", 0.2841, 0, 0.5]], "relaxed_in": "r²SCAN", "starting_structure": "a calculated one from the Alexandria database"}, "values": {"unscreened_plasma_energy_of_free_electrons_eV": 3.77, "least_unscreened_plasma_energy_over_polarisations_eV": 3.59, "polarisation_of_plasmon_and_onset": "none, as they are those of the mean ε", "lowest_plasmon_eV": 10.79, "interband_onset_eV": null, "reflectance_percent": {"450 nm": 49, "550 nm": 54, "633 nm": 54, "650 nm": 54}, "permittivity_at_633_nm": {"ε1": 12, "ε2": 27}, "interband_ε2": {"0.5 eV": 22, "0.75 eV": 11, "1 eV": 4.0, "1.25 eV": 5.2, "1.5 eV": 15, "2 eV": 27, "3 eV": 17, "5 eV": 12}, "colour_CIELAB": {"L*": 78, "a*": -1, "b*": 5, "C*": 5}, "sunlight_absorbed_by_an_opaque_piece_percent": 50, "daylight_through_a_10_nm_film_percent": 18, "width_of_hyperbolic_range_eV": 0.0, "absorption_of_a_small_sphere_in_water_um2_per_um3": {"400 to 700 nm": 11, "700 to 1350 nm": 3.2}, "mean_interband_ε2_from_800_to_2500_nm": 9.8}, "ground_state": {"method": "r²SCAN", "program": "dft", "energy_above_hull_meV_per_atom": 50, "magnetic_order": "none"}, "notes_on_the_results": {"notes": ["The free electrons' plasma energy is 3.77 eV (3.9 across c and 3.6 along c). The mean ε₁ first rises through zero at 0.92 eV, but with an ε₂ of 6.3 that is too damped to count as a plasmon. The lowest zero that is sharp, or has little loss, is the plasmon at 10.79 eV. By axis, the lowest plasmons are: 0.91 eV across c and none under 8 eV (a zero at 0.95 eV is too damped) along c.", "Up to 8 eV, the mean ε₂ of the transitions between bands has a local peak of 27 at 1.9 eV. It is already over 1 at 0.3 eV, the lowest energy that is looked at, so no onset is given. A clear window, in which it stays under 1 just above the plasmon, is looked for only where the plasmon lies under 5 eV.", "At 633 nm, depending on the polarisation, it reflects 57% across c and 48% along c, a contrast of 9 points.", "Between 0.5 and 5 eV, a small sphere of it in water absorbs with its most prominent peak at 0.88 eV, where its cross-section for each volume is 16 μm² per μm³ and ε is −2.8 + 4.4i for the polarisation that absorbs most. By 5 eV that cross-section has risen further, to 43. The sphere's plasmon needs ε₁ near −3.5 and a small ε₂.", "From 4.48 eV to 4.72 eV, ε₁ is negative for one polarisation and positive for another, and that is the widest of several such stretches. But to count as hyperbolic it has to be larger in size than ε₂ in both, and no such range is 0.05 eV wide. Within that stretch it comes nearest at 4.60 eV, where ε is 0.24 + 13i across c and −0.59 + 12i along c."]}, "run_times": {"this_property": ["r²SCAN single point with independent-particle optics (8 atoms, 540 k-points, 145 bands, k·p interpolation between the k-points): 1.8 min on 4 vCPUs (AMD EPYC)."]}}